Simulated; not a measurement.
{"formula": "Cs3Sn2I2Br5", "space_group": "I4/mmm", "property": "effective masses", "method": {"name": "r²SCAN+rVV10 without spin–orbit coupling or phonons, as the bare bands' conductivity masses, averaged over each edge's carriers at 300 K", "program": "The DFT code and BoltzTraP2 26.3.1", "known_error": "In our tests against HSE06 with spin–orbit coupling, r²SCAN's mean masses were 8% off for the electrons of 12 semiconductors and 13% off for the holes of nine, which were mostly too light."}, "notes": ["A carrier's mass is the harmonic mean over directions.", "The distance to the next band is the least at one k-point, among the states within 0.1 eV of the edge.", "Spin–orbit coupling on its heavy atoms can change the masses markedly.", "Values are capped at 50 mₑ. A heavier mass is only rough, and the interpolation's noise can make it far too light.", "Coordinates of k are in the reciprocal axes of the conventional cell.", "The remaining notes are on the crystal's structure and ground state.", "With spin–orbit coupling a gap in r²SCAN+rVV10 is usually too narrow, so it needn't be nearer the real one than the gap without."], "caution": "The crystal's structure or ground state is in some doubt; see the notes after the results.", "structure": {"cell": {"a": 5.773, "c": 30.253}, "sites": [["Cs", "2a", 0, 0, 0], ["Cs", "4e", 0, 0, 0.1744], ["Sn", "4e", 0, 0, 0.4033], ["I", "4e", 0, 0, 0.3002], ["Br", "2b", 0, 0, 0.5], ["Br", "8g", 0, 0.5, 0.0918]], "relaxed_in": "r²SCAN+rVV10", "starting_structure": "a calculated one from the Alexandria database"}, "values": {"electron_mass_mₑ": 0.27, "electron_masses_by_direction_mₑ": {"in the ab plane": 0.18, "along c": 6.1}, "electron_density_of_states_mass_mₑ": 0.73, "effective_density_of_conduction_states_at_300_K_per_cm3": 1.6e+19, "conduction_bottom_at": "zone-boundary point k = (0.5, 0.5, 0)", "distance_to_the_next_conduction_band_eV": 0.0, "hole_mass_mₑ": 0.17, "hole_masses_by_direction_mₑ": {"in the ab plane": 0.11, "along c": "over 50"}, "hole_density_of_states_mass_mₑ": 0.45, "effective_density_of_valence_states_at_300_K_per_cm3": 7.6e+18, "valence_top_at": "zone-boundary point k = (0.5, 0.5, 0)", "distance_to_the_next_valence_band_eV": 0.38}, "ground_state": {"method": "r²SCAN+rVV10", "program": "dft", "energy_above_hull_meV_per_atom": 0, "magnetic_order": "none"}, "notes_on_the_results": {"notes": ["Holes, whose edge lies at the zone-boundary point k = (0.5, 0.5, 0): 0.11 mₑ in the ab plane and 19000 along c, with a harmonic mean of 0.17. Their density-of-states mass, with all bands and valleys, is 0.45 mₑ. At the edge's own wavevector, the next band lies 0.39 eV lower. Among the states within 0.1 eV of the edge, that vertical distance falls to about 0.38 eV.", "The remaining notes are on the crystal's structure and ground state.", "At its size, the gap in r²SCAN+rVV10 is typically 20 to 40% too narrow, by our tests, and can be under half the real one."]}, "run_times": {"this_property": ["r²SCAN+rVV10 single point with band energies, 2 runs (12 atoms, 25 k-points): 13 s (bands at 1 k-point) and 18 s (bands at 18 k-points) on 4 vCPUs (Intel Xeon).", "r²SCAN+rVV10 single point with band energies, 5 runs (12 atoms, 25 k-points): from 6 s (bands at 100 k-points) to 41 s (bands at 320 k-points) on 16 vCPUs, summing to 98 s.", "BoltzTraP2, band interpolation and Boltzmann transport (12 atoms, 6 bands, 401 irreducible k-points): 5 s on 4 vCPUs (AMD EPYC).", "Together these used 29 vCPU-minutes."]}}